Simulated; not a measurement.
{"formula": "SrLaSn2", "space_group": "P4/mmm", "property": "relaxed structure and formation energy", "method": {"name": "r²SCAN", "program": "dft", "known_error": "On alloys and other crystals with few anions or none in our tests, it missed measured formation enthalpies by 0.05 eV per atom and volumes by 1.5% on average. Its competing phases and elements may have used any of our builds. Put on one zero, their energies agreed within 0.13 meV per atom in nine of ten, but about one magnetic run in fifty ended in another state."}, "notes": ["A learned potential took the relaxation's first steps, and DFT finished it. No distortion of lower symmetry was looked for, except any that an order of spins or orbitals brings, so the crystal may be unstable against one.", "The values with spin–orbit coupling rest on a further run, with no atom moved. All the others leave it out.", "The hull is built from a list of measured and predicted phases of these elements, in the same method. Most of those were relaxed by a learned potential and then loosely by DFT, which in a few left the potential's cell as it was.", "The states at the Fermi level are averaged over about 0.1 eV.", "Our list of phases has no other structure of this formula, so none was compared.", "r²SCAN puts grey tin, the reference for Sn, about 0.1 eV per atom too far below white tin, the metal (against the real difference in Mehl et al., arXiv:2010.07168). So a metal's formation energy can be about 0.1 eV too high for each Sn atom, as our fit to measured intermetallics also finds, with a wide scatter. That changes its energy above the hull only where elemental Sn is a competing phase."], "values": {"formation_energy_eV_per_atom": -0.742, "energy_above_hull_meV_per_atom": 115, "cohesive_energy_eV_per_atom": 3.8, "band_gap_eV": 0.0, "states_at_fermi_level_per_eV_per_atom": 0.54, "unenhanced_sommerfeld_coefficient_mJ_per_K2_per_mol_of_atoms": 1.27, "density_g_per_cm3": 6.16, "volume_Å3_per_atom": 31.28, "magnetic_order": "none", "formation_energy_with_spin_orbit_eV_per_atom": -0.744, "band_gap_with_spin_orbit_eV": 0.0, "states_at_fermi_level_with_spin_orbit_per_eV_per_atom": 0.55, "dimensions_of_bonding": 3, "is_polar": false, "nearest_neighbours_Å": {"La–Sn": 3.45, "Sr–Sn": 3.51}, "neighbours": {"Sr": "8 Sn at 3.51 Å and 4 Sr at 3.68 Å", "La": "8 Sn at 3.45 Å and 4 La at 3.68 Å", "Sn": "4 La at 3.45 Å, 4 Sr at 3.51 Å and 4 Sn at 3.68 Å [cuboctahedron]"}, "lowest_mixture_of_other_formulas": [{"formula": "LaSn", "space_group": "Cmcm", "share_of_atoms": 0.5, "formation_energy_eV_per_atom": -0.919, "structure_is_from": "the Materials Project"}, {"formula": "SrSn", "space_group": "Cmcm", "share_of_atoms": 0.5, "formation_energy_eV_per_atom": -0.795, "structure_is_from": "the Materials Project"}], "energy_above_that_mixture_meV_per_atom": 115}, "structure": {"cell": {"a": 3.679, "c": 9.245}, "sites": [["Sr", "1a", 0, 0, 0], ["La", "1b", 0, 0, 0.5], ["Sn", "2h", 0.5, 0.5, 0.2551]], "relaxed_in": "r²SCAN", "before_relaxation": {"source": "a calculated one from the Alexandria database", "space_group": "P4/mmm", "cell": {"a": 3.643, "c": 9.378}, "sites": [["Sr", "1a", 0, 0, 0], ["La", "1b", 0, 0, 0.5], ["Sn", "2h", 0.5, 0.5, 0.2549]]}}, "notes_on_the_results": {"notes": ["The formation energy is relative to fcc Sr (ferromagnetic in r²SCAN, unlike the real metal; the moments lower that metal by about 8 meV per Sr atom), double hcp La and grey Sn.", "No lower state came from starting with parallel or opposed spins."]}, "run_times": {"relaxation_and_ground_state": ["The learned potential PET-MAD, first guess at the structure, which DFT may not use (4 atoms): 10 s on 4 vCPUs (AMD EPYC).", "r²SCAN single point, 8 runs: from 9 s (4 atoms, 256 k-points, light settings) to 32 s (8 atoms, 128 k-points, spin-polarised, light settings) on 4 vCPUs (Intel Xeon), summing to 2.2 min.", "r²SCAN relaxation (4 atoms, 294 k-points, 5 steps): 16 s on 4 vCPUs (Intel Xeon).", "r²SCAN relaxation (4 atoms, 1,620 k-points, 5 steps): 12 s on 16 vCPUs (Intel Xeon).", "r²SCAN single point with band energies (4 atoms, 384 k-points, bands at 178 k-points): 15 s on 4 vCPUs (Intel Xeon).", "r²SCAN single point with density of states (4 atoms, 1,152 k-points): 24 s on 4 vCPUs (Intel Xeon).", "r²SCAN+SOC single point with density of states (4 atoms, 1,152 k-points): 29 s on 16 vCPUs (Intel Xeon).", "Together these used 24 vCPU-minutes."]}}